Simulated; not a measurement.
{"series": "Monolayers with CH₂ on the site of an anion", "what_changes": "the host", "about": "These values are gathered from the members' own records, and the series may have further members that aren't given here. A pair of members is compared in the methods that have both. The methods disagree on it if two put it in opposite orders, each by more than any stated margin, and it's otherwise too close to tell if one is within that margin. Signs are counted likewise. A percentage is null where the mean size is within the margin. Agreement between methods doesn't show that they're right.", "quantities": [{"quantity": "the neutral defect's formation energy, with every element from its own phase, in eV", "methods_and_checks": ["Plane-wave DFT, of single defects or pairs in free-standing monolayers, in cells of 72 to 252 sites at Γ, with no spin–orbit coupling. Each charge's lowest shape and spin was searched for, and charged cells are corrected to a lone defect. HSE06, r²SCAN+rVV10 and rev-vdW-DF2 are relaxed on their own lattices. The screened hybrid, whose exact exchange follows the sheet's screening, is a single point on HSE06's structure. X_Y is X on a site of Y, v a vacancy, ad an adatom and i an interstitial. The levels missed their lab check, by about 15% of the gap against 12 that were measured on substrates, and ordered those no better than chance. HSE06's type of doping was right in 24 of 26 cases. No formation energy was checked against a measurement."], "members": [{"member": "CH₂_S in MoS₂", "HSE06": 2.18, "r²SCAN+rVV10": 2.17, "rev-vdW-DF2": 2.19}, {"member": "CH₂_S in WS₂", "HSE06": 2.11, "r²SCAN+rVV10": 2.08, "rev-vdW-DF2": 2.1}, {"member": "CH₂_Se in WSe₂", "HSE06": 1.83, "r²SCAN+rVV10": 1.74, "rev-vdW-DF2": 1.71}, {"member": "CH₂_Se in MoSe₂", "HSE06": 2.0, "r²SCAN+rVV10": 1.93, "rev-vdW-DF2": 1.89}, {"member": "CH₂_Te in MoTe₂", "HSE06": 1.64, "r²SCAN+rVV10": 1.53, "rev-vdW-DF2": 1.49}, {"member": "CH₂_N in h-BN", "note": "At the charge 0 the same atoms were 0.5 eV lower as another defect, in HSE06, which isn't counted.", "HSE06": 4.94, "r²SCAN+rVV10": 4.9, "rev-vdW-DF2": 4.72}, {"member": "CH₂_Se in InSe", "HSE06": 2.56, "r²SCAN+rVV10": 2.5, "rev-vdW-DF2": 2.36}, {"member": "CH₂_S in HfS₂", "HSE06": 2.31, "r²SCAN+rVV10": 2.27, "rev-vdW-DF2": 2.25}, {"member": "CH₂_Se in PtSe₂", "HSE06": 2.38, "r²SCAN+rVV10": 2.29, "rev-vdW-DF2": 2.25}, {"member": "CH₂_S in SnS₂", "HSE06": 1.68, "r²SCAN+rVV10": 1.73, "rev-vdW-DF2": 1.67}], "agreement": {"margin": 0.1, "all methods": {"on_each_member's_sign": {"agree": 10, "disagree": 0}, "on_each_pair's_order": {"agree": 39, "disagree": 0, "too_close_to_tell": 6}}, "r²SCAN+rVV10 against HSE06": {"on_each_member's_sign": {"agree": 10, "disagree": 0}, "on_each_pair's_order": {"agree": 40, "disagree": 0, "too_close_to_tell": 5}, "mean_difference": -0.049, "mean_absolute_difference_as_percent_of_the_mean_size": 2.5, "mean_absolute_difference_in_changes_between_members_as_percent_of_their_mean_size": 6.1}, "rev-vdW-DF2 against HSE06": {"on_each_member's_sign": {"agree": 10, "disagree": 0}, "on_each_pair's_order": {"agree": 39, "disagree": 0, "too_close_to_tell": 6}, "mean_difference": -0.1, "mean_absolute_difference_as_percent_of_the_mean_size": 4.3, "mean_absolute_difference_in_changes_between_members_as_percent_of_their_mean_size": 10.9}}}, {"quantity": "the (+1/0) level, in eV above the middle of each method's own gap", "methods_and_checks": ["Plane-wave DFT, of single defects or pairs in free-standing monolayers, in cells of 72 to 252 sites at Γ, with no spin–orbit coupling. Each charge's lowest shape and spin was searched for, and charged cells are corrected to a lone defect. HSE06, r²SCAN+rVV10 and rev-vdW-DF2 are relaxed on their own lattices. The screened hybrid, whose exact exchange follows the sheet's screening, is a single point on HSE06's structure. X_Y is X on a site of Y, v a vacancy, ad an adatom and i an interstitial. The levels missed their lab check, by about 15% of the gap against 12 that were measured on substrates, and ordered those no better than chance. HSE06's type of doping was right in 24 of 26 cases. No formation energy was checked against a measurement."], "members": [{"member": "CH₂_S in MoS₂", "note": "No such level was found in or near the gap."}, {"member": "CH₂_S in WS₂", "note": "No such level was found in or near the gap."}, {"member": "CH₂_Se in WSe₂", "note": "No such level was found in or near the gap."}, {"member": "CH₂_Se in MoSe₂", "note": "No such level was found in or near the gap."}, {"member": "CH₂_Te in MoTe₂", "note": "No such level was found in or near the gap."}, {"member": "CH₂_N in h-BN", "note": "HSE06's gap is 5.67 eV. At the charge 0 the same atoms were 0.5 eV lower as another defect, in HSE06, which isn't counted.", "HSE06": -0.26, "screened hybrid": -0.08, "r²SCAN+rVV10": -0.78, "rev-vdW-DF2": -0.7}, {"member": "CH₂_Se in InSe", "note": "HSE06's gap is 2.27 eV. In HSE06 the perfect sheet's own level for trapped holes is deeper than this one or within 0.2 eV of it, so in this step the defect holds them little better, if at all.", "HSE06": -1.19, "screened hybrid": -1.19, "r²SCAN+rVV10": -1.25, "rev-vdW-DF2": -1.0}, {"member": "CH₂_S in HfS₂", "note": "HSE06's gap is 2.18 eV. In HSE06 the charge +1 is never the lowest (negative U).", "HSE06": -1.16, "screened hybrid": -1.14}, {"member": "CH₂_Se in PtSe₂", "note": "HSE06's gap is 1.98 eV.", "HSE06": -1.16, "screened hybrid": -1.06, "r²SCAN+rVV10": -1.01, "rev-vdW-DF2": -0.89}, {"member": "CH₂_S in SnS₂", "note": "HSE06's gap is 2.52 eV. In HSE06 and the screened hybrid the perfect sheet's own level for trapped holes is deeper than this one or within 0.2 eV of it, so in this step the defect holds them little better, if at all. In HSE06 the charge +1 is never the lowest (negative U).", "HSE06": -1.16, "screened hybrid": -1.14, "r²SCAN+rVV10": -1.05, "rev-vdW-DF2": -0.9}], "agreement": {"margin": 0.1, "all methods": {"on_each_member's_sign": {"agree": 4, "disagree": 0, "too_close_to_tell": 1}, "on_each_pair's_order": {"agree": 4, "disagree": 0, "too_close_to_tell": 6}}, "screened hybrid against HSE06": {"on_each_member's_sign": {"agree": 4, "disagree": 0, "too_close_to_tell": 1}, "on_each_pair's_order": {"agree": 4, "disagree": 0, "too_close_to_tell": 6}, "mean_difference": 0.064, "mean_absolute_difference_as_percent_of_the_mean_size": 6.5, "mean_absolute_difference_in_changes_between_members_as_percent_of_their_mean_size": 23.7}, "r²SCAN+rVV10 against HSE06": {"on_each_member's_sign": {"agree": 4, "disagree": 0}, "on_each_pair's_order": {"agree": 3, "disagree": 0, "too_close_to_tell": 3}, "mean_difference": -0.08, "mean_absolute_difference_as_percent_of_the_mean_size": 22.3, "mean_absolute_difference_in_changes_between_members_as_percent_of_their_mean_size": 78.1}, "rev-vdW-DF2 against HSE06": {"on_each_member's_sign": {"agree": 4, "disagree": 0}, "on_each_pair's_order": {"agree": 3, "disagree": 0, "too_close_to_tell": 3}, "mean_difference": 0.07, "mean_absolute_difference_as_percent_of_the_mean_size": 30.8, "mean_absolute_difference_in_changes_between_members_as_percent_of_their_mean_size": 78.9}}}, {"quantity": "the (0/-1) level, in eV above the middle of each method's own gap", "methods_and_checks": ["Plane-wave DFT, of single defects or pairs in free-standing monolayers, in cells of 72 to 252 sites at Γ, with no spin–orbit coupling. Each charge's lowest shape and spin was searched for, and charged cells are corrected to a lone defect. HSE06, r²SCAN+rVV10 and rev-vdW-DF2 are relaxed on their own lattices. The screened hybrid, whose exact exchange follows the sheet's screening, is a single point on HSE06's structure. X_Y is X on a site of Y, v a vacancy, ad an adatom and i an interstitial. The levels missed their lab check, by about 15% of the gap against 12 that were measured on substrates, and ordered those no better than chance. HSE06's type of doping was right in 24 of 26 cases. No formation energy was checked against a measurement."], "members": [{"member": "CH₂_S in MoS₂", "note": "HSE06's gap is 2.22 eV.", "HSE06": 1.36, "screened hybrid": 1.37}, {"member": "CH₂_S in WS₂", "note": "No such level was found in or near the gap."}, {"member": "CH₂_Se in WSe₂", "note": "HSE06's gap is 2.08 eV.", "HSE06": 1.17, "screened hybrid": 1.17, "r²SCAN+rVV10": 1.1}, {"member": "CH₂_Se in MoSe₂", "note": "HSE06's gap is 1.98 eV.", "HSE06": 1.04, "screened hybrid": 1.07, "r²SCAN+rVV10": 1.03, "rev-vdW-DF2": 1.0}, {"member": "CH₂_Te in MoTe₂", "note": "HSE06's gap is 1.57 eV.", "HSE06": 0.58, "screened hybrid": 0.67, "r²SCAN+rVV10": 0.65, "rev-vdW-DF2": 0.7}, {"member": "CH₂_N in h-BN", "note": "HSE06's gap is 5.67 eV. At the charge 0 the same atoms were 0.5 eV lower as another defect, in HSE06, which isn't counted.", "HSE06": -0.15, "screened hybrid": 0.03, "r²SCAN+rVV10": -0.33, "rev-vdW-DF2": -0.13}, {"member": "CH₂_Se in InSe", "note": "HSE06's gap is 2.27 eV.", "HSE06": 1.22, "screened hybrid": 1.2, "r²SCAN+rVV10": 1.1}, {"member": "CH₂_S in HfS₂", "note": "No such level was found in or near the gap."}, {"member": "CH₂_Se in PtSe₂", "note": "HSE06's gap is 1.98 eV.", "HSE06": 0.31, "screened hybrid": 0.37, "r²SCAN+rVV10": 0.38, "rev-vdW-DF2": 0.43}, {"member": "CH₂_S in SnS₂", "note": "HSE06's gap is 2.52 eV.", "HSE06": 1.52, "screened hybrid": 1.54}], "agreement": {"margin": 0.1, "all methods": {"on_each_member's_sign": {"agree": 7, "disagree": 0, "too_close_to_tell": 1}, "on_each_pair's_order": {"agree": 25, "disagree": 0, "too_close_to_tell": 3}}, "screened hybrid against HSE06": {"on_each_member's_sign": {"agree": 7, "disagree": 0, "too_close_to_tell": 1}, "on_each_pair's_order": {"agree": 26, "disagree": 0, "too_close_to_tell": 2}, "mean_difference": 0.0463, "mean_absolute_difference_as_percent_of_the_mean_size": 5.6, "mean_absolute_difference_in_changes_between_members_as_percent_of_their_mean_size": 10.6}, "r²SCAN+rVV10 against HSE06": {"on_each_member's_sign": {"agree": 6, "disagree": 0}, "on_each_pair's_order": {"agree": 12, "disagree": 0, "too_close_to_tell": 3}, "mean_difference": -0.04, "mean_absolute_difference_as_percent_of_the_mean_size": 11.6, "mean_absolute_difference_in_changes_between_members_as_percent_of_their_mean_size": 19.0}, "rev-vdW-DF2 against HSE06": {"on_each_member's_sign": {"agree": 4, "disagree": 0}, "on_each_pair's_order": {"agree": 6, "disagree": 0}, "mean_difference": 0.055, "mean_absolute_difference_as_percent_of_the_mean_size": 14.4, "mean_absolute_difference_in_changes_between_members_as_percent_of_their_mean_size": 15.1}}}]}